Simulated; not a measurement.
{"material": "amorphous Ge₄₅Se₅₅", "nominal_atomic_percent": {"Ge": 45.0, "Se": 55.0}, "how_its_cells_were_made": "A learned potential (a NEP) cooled 6 melts of about 100 atoms (starting temperature 1200 K) at 0.7 K/ps, under 0.3 GPa, and another, PET-MAD, annealed them. VASP, in r²SCAN+rVV10 without spin, then relaxed each glass's atoms and volume at 0 K. The melts were cooled under a load, which was chosen to bring six trial glasses near their measured densities. So fast a quench leaves more disorder than a real glass has, and the composition may really crystallise or unmix.", "cell": "Number 4 of 6. One cell's values scatter about the glass's.", "atoms_in_the_cell": {"Ge": 45, "Se": 55}, "structure": {"method": "A learned potential's quench, last relaxed in r²SCAN+rVV10 by our DFT code.", "cubic_cell_side_angstrom": 13.988, "positions_angstrom": {"Ge": [[4.57, 9.77, 7.51], [10.8, 0.56, 5.23], [13.79, 5.35, 6.58], [10.8, 0.36, 9.01], [7.4, 0.18, 2.74], [7.02, 9.75, 12.51], [11.62, 8.89, 10.5], [3.35, 8.16, 2.4], [8.29, 7.33, 10.35], [4.95, 4.58, 2.88], [2.79, 3.75, 7.55], [4.35, 6.71, 5.88], [5.1, 13.24, 12.9], [2.19, 10.46, 0.34], [7.29, 10.4, 2.33], [5.81, 12.17, 5.52], [5.75, 1.94, 7.81], [9.0, 5.28, 2.5], [10.34, 11.82, 0.71], [9.84, 3.62, 7.05], [11.01, 6.73, 4.91], [6.67, 7.54, 13.92], [3.67, 4.39, 13.75], [13.07, 8.98, 7.02], [12.91, 0.5, 3.91], [0.37, 10.38, 12.69], [13.89, 3.96, 11.32], [13.15, 12.7, 7.03], [5.3, 6.51, 8.19], [13.96, 7.91, 10.36], [2.62, 0.41, 9.71], [9.46, 3.75, 11.07], [8.35, 1.09, 4.94], [13.5, 1.54, 0.5], [1.25, 11.94, 3.96], [4.06, 12.0, 0.97], [7.4, 2.41, 0.52], [9.83, 0.77, 12.4], [9.14, 8.79, 2.53], [2.93, 1.89, 2.65], [0.91, 6.87, 13.85], [1.89, 1.23, 13.13], [10.99, 10.99, 12.3], [5.92, 12.29, 9.35], [10.86, 1.6, 0.61]], "Se": [[3.99, 1.93, 0.3], [7.7, 1.99, 11.98], [6.74, 10.16, 6.72], [11.41, 1.99, 10.97], [13.04, 12.32, 12.54], [11.06, 9.36, 8.1], [4.33, 4.58, 9.21], [1.28, 9.69, 2.44], [0.58, 7.37, 7.99], [3.34, 1.53, 7.04], [2.77, 5.01, 2.05], [8.48, 3.08, 8.89], [3.26, 8.81, 5.71], [13.29, 12.62, 2.52], [3.74, 11.86, 8.17], [0.55, 3.68, 8.26], [0.57, 10.79, 6.84], [12.87, 8.2, 4.79], [9.87, 13.97, 2.19], [13.05, 8.54, 13.43], [5.14, 2.48, 3.84], [2.71, 13.11, 12.14], [9.52, 3.71, 0.54], [9.16, 7.28, 0.68], [5.94, 6.38, 4.11], [7.81, 11.53, 0.26], [3.18, 8.3, 13.8], [7.67, 6.67, 8.11], [8.3, 3.47, 5.24], [5.16, 0.66, 10.0], [2.15, 2.6, 11.1], [10.94, 12.38, 6.22], [1.34, 9.87, 10.58], [11.7, 2.14, 6.88], [13.08, 13.38, 9.25], [1.32, 6.19, 11.4], [7.24, 13.96, 6.83], [13.86, 3.89, 13.79], [8.25, 9.7, 10.44], [6.13, 4.68, 0.74], [7.94, 11.95, 4.04], [4.39, 8.31, 9.38], [13.5, 2.48, 2.82], [6.8, 6.24, 11.82], [3.19, 13.31, 2.79], [11.39, 5.3, 3.13], [10.96, 10.26, 2.49], [2.65, 5.07, 5.55], [11.0, 5.78, 7.18], [5.13, 11.03, 11.68], [10.53, 6.71, 10.84], [8.95, 7.89, 4.74], [0.47, 0.28, 5.74], [4.95, 10.3, 2.64], [9.5, 12.74, 11.17]]}}, "density": {"method": "The volume that VASP's r²SCAN+rVV10 gave after the learned potential's quench.", "known_error": "It was about 4% under the measured density in 32 chalcogenide glasses and films.", "g_per_cm3": 4.62}, "thermal_conductivity": {"method": "Calculated by the harmonic theory of Allen and Feldman, in r²SCAN+rVV10 without spin, by our plane-wave PAW DFT code. That relaxed the cell's atoms again at its volume, to 0.003 eV/Å, and found its force constants by perturbation theory, at 300 eV and Γ. They were interpolated to 4×4×4 wavevectors, with the long-ranged forces of the Born charges. A mode's diffusivity sums its couplings to the others by the heat flux, and we gave that sum's delta function a Gaussian's standard deviation of 0.41 meV, which is four spacings of the lower half of the modes. The modes have Bose–Einstein statistics, and the structure is frozen at every temperature. Anharmonicity, the long free paths of sound waves, any electrons' heat and a film's interfaces are left out.", "known_error": "It usually reads low, and it failed its check on changes. For about 35 chalcogenide glasses and films at room temperature, it gave a median of about 0.75 of the measured value, and 0.6 to 1.15 for eight in ten. Most bulk selenides read about 0.7, as did Ge₂Sb₂Te₅, the best-measured film, while one laboratory's films and two Te-rich glasses mostly read high. It followed the changes among bulk Ge–Ga–Se glasses, but among like tellurides it did worse than assuming none. Other temperatures are unchecked, and many such glasses soften or crystallise below 600 K.", "cautions": ["Some of these results are doubtful; see the notes after them."], "at_300_k_w_per_m_k": 0.222, "along_x_y_and_z_at_300_k_w_per_m_k": [0.232, 0.221, 0.213], "by_temperature_w_per_m_k": {"100 K": 0.199, "150 K": 0.212, "200 K": 0.217, "250 K": 0.22, "300 K": 0.222, "400 K": 0.224, "500 K": 0.224, "600 K": 0.225}, "notes_on_the_results": {"cautions": ["In this cell, some interpolated modes away from Γ are imaginary, and are left out.", "In this cell, halving or doubling the Gaussian changes the value at 300 K by 31%.", "In this cell, halving or doubling the Gaussian changes the value at 100 K by 35%."]}}, "dielectric_response": {"method": "Perturbation theory in r²SCAN+rVV10 by our DFT code, on one shifted k-point, with the ions' part from the harmonic modes at Γ. One soft mode can dominate that part in a cell.", "known_error": "These weren't checked against measurements, and defect levels in a quenched cell's gap can inflate them. In 99 chalcogenide cells the electronic constant was a median 6% above that of a method in VASP, and the static one 9%. In this cell, the program warned that the k-points may be too few for this response.", "electronic_dielectric_constant": 9.64, "static_dielectric_constant": 19.9, "mean_born_charges_e": {"Ge": 2.31, "Se": -1.89}}, "run_times": ["r²SCAN+rVV10 relaxation, perturbation theory with a field and Allen–Feldman sums in our DFT code (100 atoms): 885 s on 16 vCPUs (AMD EPYC)."]}